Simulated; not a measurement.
{"formula": "YbAu3Al7", "space_group": "R-3c", "property": "Bader charges", "method": {"name": "r²SCAN, with Bader's analysis of the density", "program": "our DFT code", "known_error": "In our tests on over 100 crystals, our DFT code's and VASP's mean charges of an element differed by 0.01 e in the median, and by about 0.3 e at most, in perchlorates, where our DFT code's match a calculation with all the electrons."}, "notes": ["A Bader charge is not an oxidation state: in a salt it's usually smaller, and in an alloy it also counts how the atoms share the space.", "Our own script averages the atoms' charges, and gives any maximum of the density on a bond between two like atoms of a non-metal or metalloid to those atoms.", "Electrons between the atoms, as in an electride, count as an atom's unless the density has a maximum there.", "The values leave out spin–orbit coupling.", "The remaining notes are on the crystal's structure and ground state.", "r²SCAN binds trivalent Yb too weakly, by about 0.6 eV for each Yb atom beyond its usual error, and divalent YbCl₂ by 0.4, in our tests against measurement. It also puts Yb's filled 4f levels too high, which narrows the gap of a compound of divalent Yb or closes it."], "caution": "The crystal's structure or ground state is in some doubt; see the notes after the results.", "values": {"mean_charges_e": {"Yb": 1.47, "Au": -3.64, "Al": 1.35}, "mean_basin_volumes_Å3": {"Yb": 16.0, "Au": 36.1, "Al": 10.3}}, "structure": {"cell": {"a": 8.033, "c": 21.094}, "sites": [["Yb", "6b", 0, 0, 0], ["Au", "18e", 0.3251, 0, 0.25], ["Al", "6a", 0, 0, 0.25], ["Al", "36f", 0.0103, 0.2056, 0.1373]], "relaxed_in": "r²SCAN", "starting_structure": "a measured one from the Crystallography Open Database"}, "ground_state": {"method": "r²SCAN", "program": "our DFT code", "energy_above_hull_meV_per_atom": 10, "magnetic_order": "antiferromagnetic", "kind_of_order_is_decided_in_this_method": false}, "notes_on_the_results": {"notes": ["The remaining notes are on the crystal's structure and ground state.", "The magnetic order is undecided, since the lowest states are too close to rank with confidence. DFT often gives a metal weak moments that the real one lacks, so this one's may not be real.", "Spin–orbit coupling takes the ground state's density of states at the Fermi level from 0.57 to 0.81 per eV per atom. So large a change may come from a sharp peak, and is then unreliable."]}, "run_times": {"this_property": ["Our DFT code, r²SCAN single point with Bader charges (44 atoms, 108 k-points, spin-polarised): 5.1 min on 16 vCPUs (AMD EPYC)."]}}